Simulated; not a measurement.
{"formula": "LaZn3P3", "space_group": "P6_3/m", "property": "elastic stiffness", "method": {"name": "r²SCAN, from the stresses under strains of about 1% with the atoms relaxed, at 0 K", "program": "dft", "known_error": "In our tests of r²SCAN on semiconductors and insulators without moments, the bulk modulus was typically 6% from the measured one (167 crystals), and the shear modulus 4%, mostly too high (57)."}, "notes": ["The constants are the independent ones, in Voigt's notation, with x along a and y in the plane of a and b.", "The first three moduli are a polycrystal's, as Hill's means of Reuss's and Voigt's bounds, and they give the sound speeds and the Debye temperature. The hydrostatic bulk modulus is a single crystal's, in the limit of zero pressure. The minimum conductivity is Cahill's estimate of what vibrations alone would carry in the same solid fully disordered, at high temperature, and isn't the crystal's.", "An elastically stable crystal can still have unstable vibrations."], "caution": "Some of these results are doubtful; see the notes after them.", "structure": {"cell": {"a": 9.569, "c": 3.969}, "sites": [["La", "2c", "1/3", "2/3", 0.25], ["Zn", "6h", 0.3543, 0.0368, 0.25], ["P", "6h", 0.4152, 0.305, 0.25]], "relaxed_in": "r²SCAN", "starting_structure": "a calculated one from the Alexandria database"}, "values": {"bulk_modulus_GPa": 62.2, "shear_modulus_GPa": 31.8, "young_modulus_GPa": 81.5, "poisson_ratio": 0.28, "elastically_stable": true, "elastic_constants_GPa": {"C11": 72.5, "C12": 39.8, "C13": 49.3, "C33": 196, "C44": 49.9}, "density_g_per_cm3": 4.52, "hydrostatic_bulk_modulus_GPa": 55.9, "bulk_modulus_bounds_GPa": [55.9, 68.6], "shear_modulus_bounds_GPa": [26.8, 36.7], "universal_anisotropy_index": 2.1, "bulk_over_shear_modulus": 1.96, "young_moduli_along_x_y_z_GPa": [47.6, 47.6, 152], "linear_compressibilities_along_x_y_z_per_TPa": [8.55, 8.55, 0.8], "longitudinal_sound_speed_km_per_s": 4.81, "transverse_sound_speed_km_per_s": 2.65, "mean_sound_speed_km_per_s": 2.96, "debye_temperature_K": 312, "minimum_lattice_thermal_conductivity_W_per_m_K": 0.71}, "ground_state": {"method": "r²SCAN", "program": "dft", "energy_above_hull_meV_per_atom": 33, "magnetic_order": "none"}, "notes_on_the_results": {"notes": ["The crystal is so anisotropic that its polycrystal's shear modulus, and what follows from that, is only a rough guide.", "The remaining notes are on the crystal's structure and ground state.", "The crystal lies 33 meV per atom above another structure of this formula, one built by analogy with a form of LaZn₃As₃, in space group Pnma.", "At its size, the gap in r²SCAN is typically 20 to 40% too narrow, by our tests, and can be under half the real one."]}, "run_times": {"this_property": ["r²SCAN relaxation in a fixed cell for the elastic constants, 5 runs (14 atoms, 275 k-points): from 8 s (1 step) to 95 s (6 steps) on 16 vCPUs (AMD EPYC), summing to 3.9 min."]}}